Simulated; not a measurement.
{"formula": "Sn15Os3O14", "space_group": "Cm", "property": "Bader charges", "method": {"name": "r²SCAN, with Bader's analysis of the density", "program": "our DFT code", "known_error": "In our tests on over 100 crystals, our DFT code's and VASP's mean charges of an element differed by 0.01 e in the median, and by about 0.3 e at most, in perchlorates, where our DFT code's match a calculation with all the electrons."}, "notes": ["Sites are numbered by element in the order of the structure's list, and are given only where an element's atoms differ by 0.05 e or more.", "A Bader charge is not an oxidation state: in a salt it's usually smaller, and in an alloy it also counts how the atoms share the space.", "Our own script averages the atoms' charges, and gives any maximum of the density on a bond between two like atoms of a non-metal or metalloid to those atoms.", "The values leave out spin–orbit coupling.", "The remaining notes are on the crystal's structure and ground state.", "The gap in r²SCAN is typically 20 to 30% too narrow, by our tests."], "structure": {"cell": {"a": 12.456, "b": 7.128, "c": 13.013, "beta": 108.46}, "sites": [["Sn", "2a", 0, 0, 0], ["Sn", "2a", 0.0428, 0, 0.7043], ["Sn", "2a", 0.2351, 0, 0.2368], ["Sn", "2a", 0.4595, 0, 0.9481], ["Sn", "2a", 0.5696, 0, 0.7433], ["Sn", "2a", 0.6514, 0, 0.4674], ["Sn", "2a", 0.7065, 0, 0.2067], ["Sn", "4b", 0.225, 0.2402, 0.9637], ["Sn", "4b", 0.3026, 0.2579, 0.6997], ["Sn", "4b", 0.3915, 0.2595, 0.4726], ["Sn", "4b", 0.4657, 0.2371, 0.2146], ["Os", "2a", 0.2539, 0, 0.8194], ["Os", "2a", 0.4403, 0, 0.3577], ["Os", "2a", 0.845, 0, 0.0913], ["O", "2a", 0.1804, 0, 0.0689], ["O", "2a", 0.5144, 0, 0.1155], ["O", "2a", 0.6785, 0, 0.6517], ["O", "2a", 0.7799, 0, 0.3778], ["O", "2a", 0.8994, 0, 0.7551], ["O", "2a", 0.9783, 0, 0.5366], ["O", "4b", 0.0462, 0.2529, 0.9432], ["O", "4b", 0.1416, 0.2325, 0.2395], ["O", "4b", 0.2573, 0.2775, 0.533], ["O", "4b", 0.465, 0.214, 0.6581]], "relaxed_in": "r²SCAN", "starting_structure": "a measured one from the Crystallography Open Database"}, "values": {"mean_charges_e": {"Sn": 1.45, "Os": -1.07, "O": -1.32}, "charges_of_unlike_sites_e": {"Sn1": 1.57, "Sn2": 1.64, "Sn3": 1.66, "Sn4": 1.62, "Sn5": 1.34, "Sn6": 1.66, "Sn7": 1.66, "Sn8": 0.99, "Sn9": 1.61, "Sn10": 1.63, "Sn11": 1.04, "Os1": -1.04, "Os2": -1.08, "Os3": -1.09}, "mean_basin_volumes_Å3": {"Sn": 18.2, "Os": 24.8, "O": 14.1}}, "ground_state": {"method": "r²SCAN", "program": "our DFT code", "energy_above_hull_meV_per_atom": 0, "magnetic_order": "none"}, "run_times": {"this_property": ["Our DFT code, r²SCAN single point with Bader charges (32 atoms, 72 k-points): 35 s on 16 vCPUs (AMD EPYC)."]}}